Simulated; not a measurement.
{"formula": "NaAcSe2", "space_group": "R-3m", "property": "orbital make-up of the electronic states", "method": {"name": "r²SCAN+rVV10, with Löwdin's projections of the states", "program": "our DFT code", "known_error": "In our tests on 61 crystals, our DFT code and VASP agreed within 0.05 eV on a centre and 1 point on a share nine times in ten, but another choice of orbitals often changes a share by 10 to 60% of itself, and typically moves a centre by 0.1 eV, or by 0.3 for an early metal's d and 0.7 for a metal's p."}, "notes": ["Our DFT code projects the states on free atoms' orbitals, made orthogonal by Löwdin's method, and our own script averages over energy, so counts and shares are approximate.", "A shell's centre is the mean energy of the middle 80% of its filled states, over all its element's atoms, and its marks are the means around their 10% and 90% points. Its count includes its share of the bonds, so a formally empty shell has one too.", "Energies are from the valence-band top, and states are counted down to −12 eV, or −17 for Ac 6d and Se 4p. A shell may have gaps between its marks, so its centre is a mean and needn't be a level. Weight in a distant band can pull a mark far out, and the centre too.", "The shares of the highest filled and the lowest empty state are means over any states that are degenerate with them. Those within 0.3 eV can differ, since a flatter band nearby can outweigh that state.", "The rest of the states lies in shells that aren't named, such as most elements' outer s, or in no orbital, as between the atoms. Most metals' empty p shells aren't projected on, so their neighbours' counts and shares take in part of that weight.", "The d shell of Ac is wide enough to take in part of the neighbours' states, so its weight in the filled states can be too high.", "The f shell of Ac is empty in the free atom, so its count is mixed in from other states, and its weight in the filled states depends much on the projection.", "These states are calculated without spin–orbit coupling, which would split Se 4p.", "The remaining notes are on the crystal's structure and ground state.", "The gap in r²SCAN+rVV10 is typically 20 to 30% too narrow, by our tests."], "values": {"filled_shells": {"Ac 6d": {"electrons_per_atom": 1.8, "centre_eV": null, "lower_mark_eV": null, "upper_mark_eV": -0.7}, "Ac 5f": {"electrons_per_atom": 0.5, "centre_eV": -1.79, "lower_mark_eV": -10.1, "upper_mark_eV": -0.3}, "Se 4p": {"electrons_per_atom": 4.8, "centre_eV": -1.11, "lower_mark_eV": -2.2, "upper_mark_eV": -0.3}}, "shares_within_0.3_eV_of_the_valence_band_top_percent": {"Se 4p": 89, "Ac 5f": 6, "Ac 6d": 2, "the rest": 3}, "shares_within_0.3_eV_of_the_conduction_band_bottom_percent": {"Ac 6d": 80, "Se 4p": 9, "Ac 5f": 2, "the rest": 9}, "shares_of_the_highest_filled_state_percent": {"Se 4p": 88, "Ac 5f": 10, "the rest": 2}, "shares_of_the_lowest_empty_state_percent": {"Ac 6d": 83, "Se 4p": 8, "the rest": 8}}, "structure": {"cell": {"a": 4.486, "c": 20.654}, "sites": [["Na", "3a", 0, 0, 0], ["Ac", "3b", 0, 0, 0.5], ["Se", "6c", 0, 0, 0.2497]], "relaxed_in": "r²SCAN+rVV10", "starting_structure": "a calculated one from the Alexandria database"}, "ground_state": {"method": "r²SCAN+rVV10", "program": "our DFT code", "energy_above_hull_meV_per_atom": 0, "magnetic_order": "none"}, "notes_on_the_results": {"notes": ["Part of Ac 6d lies far down, among the s bands, which pull its lower mark down to −11.2 eV, and can pull its centre too, which comes out at −2.72 eV, so neither is given as a value."]}, "run_times": {"this_property": ["Our DFT code, r²SCAN+rVV10 single point with density of states (4 atoms, 7×7×7 k-mesh, 15×15×15 k-mesh for the density of states): 14 s on 16 vCPUs (Intel Xeon)."]}}